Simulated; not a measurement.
{"formula": "CsLiSe", "space_group": "P4/nmm", "property": "relaxed structure and formation energy", "method": {"name": "r²SCAN+rVV10", "program": "dft"}, "notes": ["A learned potential took the relaxation's first steps, and DFT finished it. No distortion of lower symmetry was looked for, except any that an order of spins or orbitals brings, so the crystal may be unstable against one.", "The hull is built from a list of measured and predicted phases of these elements, in the same method. Most of those were relaxed by a learned potential and then loosely by DFT, which in a few left the potential's cell as it was.", "The formation energy is relative to bcc Cs, bcc Li and trigonal Se.", "The gap in r²SCAN+rVV10 is typically 20 to 30% too narrow, by our tests."], "values": {"formation_energy_eV_per_atom": -1.406, "energy_above_hull_meV_per_atom": 0, "cohesive_energy_eV_per_atom": 3.11, "band_gap_eV": 2.69, "gap_is_direct": true, "least_direct_gap_eV": 2.69, "density_g_per_cm3": 4.28, "volume_Å3_per_atom": 28.31, "magnetic_order": "none", "dimensions_of_bonding": 3, "is_polar": false, "nearest_neighbours_Å": {"Li–Se": 2.67, "Cs–Se": 3.57}, "neighbours": {"Cs": "5 Se (4 at 3.57 and 1 at 3.83 Å) and 4 Li at 3.58 Å [1 more Se at 4.04 Å]", "Li": "4 Se at 2.67 Å [LiSe₄ tetrahedron, angles 104 to 121°]", "Se": "4 Li at 2.67 Å and 5 Cs (4 at 3.57 and 1 at 3.83 Å)"}, "shortest_distances_of_other_pairs_Å": {"Li–Li": 3.28}, "lowest_mixture_of_other_formulas": [{"formula": "Cs2Se", "space_group": "Pnma", "share_of_atoms": 0.5, "formation_energy_eV_per_atom": -1.319, "structure_is_from": "the Materials Project"}, {"formula": "Li2Se", "space_group": "Fm-3m", "share_of_atoms": 0.5, "formation_energy_eV_per_atom": -1.42, "structure_is_from": "the Materials Project"}], "energy_above_that_mixture_meV_per_atom": -36}, "structure": {"origin_choice": 2, "cell": {"a": 4.645, "c": 7.874}, "sites": [["Cs", "2c", 0.25, 0.25, 0.346], ["Li", "2a", 0.75, 0.25, 0], ["Se", "2c", 0.25, 0.25, 0.8326]], "relaxed_in": "r²SCAN+rVV10", "before_relaxation": {"source": "a calculated one, made by putting other elements into a structure from the Materials Project or the Crystallography Open Database and relaxing it with the learned potential PET-OMat", "space_group": "P4/nmm", "origin_choice": 2, "cell": {"a": 4.72, "c": 8.101}, "sites": [["Cs", "2c", 0.25, 0.25, 0.3348], ["Li", "2a", 0.75, 0.25, 0], ["Se", "2c", 0.25, 0.25, 0.8356]]}}, "notes_on_the_results": {"notes": ["Through its 4 Se, Li shares edges with 4 Li, and corners with 4 Li (Li–Se–Li 121°). That count leaves out Cs.", "An estimate puts this formula's other structure higher. It rests on a stored DFT result in the DFT code's r²SCAN, shifted by a fit to the scale of the DFT code's r²SCAN+rVV10. Only the shift depends on a structure that a learned potential relaxed. The nearest is in space group Pnma, and is estimated to lie about 40 meV per atom higher.", "The relaxed crystal is itself among the listed phases, one built by analogy with a form of CsNaSe.", "No moments survive from a start with parallel spins.", "The band gap is direct, at Z."], "on_the_method": {"known_error": "On compounds with a large volume per atom in our tests, it missed measured formation enthalpies by 0.06 eV per atom and volumes by 1.7% on average. Its competing phases and elements may have used any of our builds. Put on one zero, their energies agreed within 0.13 meV per atom in nine of ten, but about one magnetic run in fifty ended in another state."}}, "run_times": {"relaxation_and_ground_state": ["r²SCAN+rVV10 single point, 2 runs (6 atoms): 7 s (216 k-points) and 9 s (75 k-points, spin-polarised) on 4 vCPUs (Intel Xeon).", "r²SCAN+rVV10 relaxation (6 atoms, 75 k-points, 5 steps): 11 s on 4 vCPUs (Intel Xeon).", "r²SCAN+rVV10 single point with band energies, 2 runs (6 atoms, 75 k-points): 6 s (bands at 11 k-points) and 7 s (bands at 59 k-points) on 4 vCPUs (Intel Xeon).", "Together these used 2.7 vCPU-minutes."]}}